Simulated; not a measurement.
{"formula": "V5MnRu2", "space_group": "I4/mmm", "property": "magnetocrystalline anisotropy and orbital moments", "method": {"name": "r²SCAN with spin–orbit coupling, in the projected form, by second variation, summed by tetrahedra, without the spins' canting", "program": "dft", "known_error": "On 20 ferromagnetic metals in our tests, given their measured structures and orders, it had the measured easy direction for 16 and the anisotropy constant within a factor of two for 10, but another order can reverse its sign. r²SCAN has no unique form for spins that can tilt. On 60 random magnets with small cells, in the DFT code but with smearing, older PAW data and coarser k-meshes, the spin–orbit part in its multicollinear form, which we trust less, differed from the projected form's by a median of 21%, and had the other sign for 6."}, "notes": ["The anisotropy is for 0 K, and includes the dipolar energy. We haven't tested the orbital moments against measurements.", "The remaining notes are on the crystal's structure and ground state.", "r²SCAN can give a metal moments that are too large, or that the real one lacks, and can choose the wrong order."], "values": {"anisotropy_constant_MJ_per_m3": -0.13, "anisotropy_energy_meV_per_magnetic_atom": -0.014, "easy_plane_at_right_angles_to": "c", "direction_is_clear_of_the_k_point_error": true, "orbital_moments_μB": {"spins along c": {"V1": -0.003, "V2": -0.011, "Mn": 0.011, "Ru": 0.018}, "spins along a": {"V1": -0.003, "V2": -0.014, "Mn": 0.012, "Ru": 0.017}}}, "structure": {"cell": {"a": 4.177, "c": 11.885}, "sites": [["V", "2a", 0, 0, 0], ["V", "8g", 0, 0.5, 0.1213], ["Mn", "2b", 0, 0, 0.5], ["Ru", "4e", 0, 0, 0.2509]], "relaxed_in": "r²SCAN", "starting_structure": "a calculated one from the Alexandria database"}, "ground_state": {"method": "r²SCAN", "program": "dft", "energy_above_hull_meV_per_atom": 35, "magnetic_order": "ferrimagnetic"}, "notes_on_the_results": {"notes": ["In the calculated order, spins are opposed in all of the Mn–V2 pairs at 2.54 Å and in all of the V1–V2 pairs at 2.54 Å. An element's sites are numbered as they come in the structure. The real crystal's pattern can be another.", "Spin–orbit coupling is added to the collinear state by second variation. In r²SCAN the spin moments within atomic spheres are V1 0.83, V2 −0.66, Mn 1.60, Ru 0.28 μB. The magnetic atoms are taken to be those of V1, V2 and Mn.", "The spins lie in the plane at right angles to c. Along c they cost 0.0138 meV per magnetic atom more, so K = −0.128 MJ/m³, to within about 0.020 from the k-points and how they are summed.", "In meV per magnetic atom, the energy along a less that along c is made of −0.0077 from spin–orbit coupling in second variation with smearing, −0.0043 from removing the smearing and −0.0017 from the dipolar fields between the atoms (without a sample's shape). Half the change in each element's spin–orbit energy is V −0.0066, Mn −0.0027, Ru +0.0019. That splits what two elements cause together equally between them, and would add up to the first part if second order were exact. The shares leave out what removing the smearing adds, so they are at best a rough guide to which element causes the anisotropy.", "Orbital moments are means over a site's atoms, projected on orthogonalised (Löwdin) atomic orbitals, in second variation, and positive where parallel to the atom's spin.", "The dipolar part is summed over the spin density of the run without spin–orbit coupling. It leaves out each atom's field on itself, taking an atom to be all the points that lie nearest to it.", "In its projected form, r²SCAN sees the spin density only along the direction that is being tested, so a tilt of the spins away from that direction has no exchange field. Symmetry lets the spins cant when they lie along some of these directions. The projected form leaves out the energy of that canting, which can exceed the whole anisotropy, and reverse its sign.", "The finest k-mesh has 4,096 points. The directions' energies are summed on it by tetrahedra, which have no smearing but converge more slowly with the k-mesh. The density, the spin and orbital moments and the elements' shares have a Gaussian smearing of 0.1 eV. The PAW data and the cutoff, of 528 eV, are the defaults of the DFT code."]}, "run_times": {"this_property": ["r²SCAN single point (8 atoms, 512 k-points, spin-polarised): 24 s on 4 vCPUs (Intel Xeon).", "NumPy and SciPy, dipolar sum over the spin density: 5 s on 4 vCPUs (Intel Xeon).", "r²SCAN single point with force-theorem magnetic anisotropy, continued from the converged state, 2 runs (8 atoms, 512 k-points, spin-polarised): 65 s and 2.9 min (4,096-point k-mesh for the non-self-consistent bands) on 4 vCPUs (Intel Xeon).", "Together these used 18 vCPU-minutes."]}}